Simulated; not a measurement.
{"formula": "TlInSe2", "space_group": "I4/mcm", "property": "the elastic constants, and the bulk, shear and Young's moduli, in a hybrid", "method": {"name": "small strains in a hybrid, starting from the crystal as relaxed in HSEsol", "program": "dft", "run_in": "HSEsol", "as_run": ["The DFT code strained the relaxed crystal in HSEsol. Its stresses are corrected for a coarse k-mesh by runs of r²SCAN."], "in_general": "The crystal is strained slightly along each independent direction, in the hybrid that relaxed it and its own magnetic order. Each cell's atoms are relaxed on a coarse k-mesh, and r²SCAN's change of stress on a fine one corrects for that, except in a magnetic or correlated insulator, or where a strain nearly closes r²SCAN's gap. The moduli are Hill's means at 0 K. The DFT code relaxes the crystal and each strained cell's atoms, and gives the stresses. Our own scripts combine them and fit the constants."}, "notes": ["The DFT code strained the relaxed crystal in HSEsol. Its stresses are corrected for a coarse k-mesh by runs of r²SCAN."], "structure": {"cell": {"a": 8.014, "c": 6.81}, "sites": [["Tl", "4a", 0, 0, 0.25], ["In", "4b", 0, 0.5, 0.25], ["Se", "8h", 0.1731, 0.6731, 0]], "relaxed_in": "HSEsol", "starting_structure": "a measured one from the Crystallography Open Database"}, "values": {"bulk_modulus_in_GPa": 30, "shear_modulus_in_GPa": 16, "Young's_modulus_in_GPa": 40}, "notes_on_the_results": {"notes": ["Elastic constants in GPa (atoms relaxed under strains of about 1%, x along a and y in the plane of a and b): C₁₁ = 48.0, C₁₂ = 17.0, C₁₃ = 16.5, C₃₃ = 85.2, C₄₄ = 13.0, C₆₆ = 12.4.", "A polycrystal, by Hill's mean: bulk modulus 30.4 GPa, shear modulus 15.6 GPa, Young's modulus 40.0 GPa, Poisson's ratio 0.28.", "Held at the hybrid's lattice and not its own, and with its atoms relaxed, r²SCAN gives a bulk modulus of 36.7 GPa and a shear modulus of 17.4 GPa."]}, "run_times": {"this_calculation": ["r²SCAN relaxation in a fixed cell for the elastic constants, 5 runs (8 atoms, 256 k-points): from 25 s (3 steps) to 82 s (7 steps) on 16 vCPUs (Intel Xeon), summing to 4.2 min.", "HSEsol relaxation in a fixed cell for the elastic constants, 4 runs (8 atoms, 32 k-points): from 62 s (3 steps) to 4.2 min (5 steps) on 16 vCPUs, summing to 9.7 min.", "r²SCAN single point for the elastic constants, 8 runs (8 atoms): from 4 s (32 k-points) to 15 s (256 k-points) on 4 vCPUs (AMD EPYC), summing to 72 s.", "Together these used 3.8 vCPU-hours."]}}